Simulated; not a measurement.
{"formula": "MgPd3In2", "space_group": "P-3m1", "property": "electric field gradients and quadrupole couplings", "method": {"name": "r²SCAN", "program": "our DFT code", "known_error": "In our tests on 74 crystals, 83 quadrupole couplings of various elements lay typically 10% from the measured ones, and within 25% four times in five, though small ones can be far off."}, "notes": ["The gradients are for atoms at rest. Vzz is the tensor's principal value of largest size. A coupling is the size of eQVzz/h, for the isotope's tabulated quadrupole moment Q (Stone, IAEA, INDC(NDS)-0833, 2021). A site's number counts its element's sites in the structure's order.", "Spin–orbit coupling is left out, which can move the gradients at and beside In. In our tests it moved some heavy elements' by next to nothing, and Bi's in Bi₂Se₃ by over half."], "caution": "Some of these results are doubtful; see the notes after them.", "structure": {"cell": {"a": 4.573, "c": 5.596}, "sites": [["Mg", "1a", 0, 0, 0], ["Pd", "1b", 0, 0, 0.5], ["Pd", "2d", "1/3", "2/3", 0.1709], ["In", "2d", "1/3", "2/3", 0.6762]], "relaxed_in": "r²SCAN", "starting_structure": "a guess, made by putting other elements into another crystal's structure, and relaxing or resizing it with learned potentials"}, "values": {"sites": {"Mg": {"Vzz_1e21_V_per_m2": 0.04}, "Pd1": {"Vzz_1e21_V_per_m2": 1.15, "asymmetry": 0.0, "isotope": "105Pd", "quadrupole_coupling_size_MHz": 18.4, "highest_NQR_line_MHz": 5.51}, "Pd2": {"Vzz_1e21_V_per_m2": -0.08, "asymmetry": 0.0, "isotope": "105Pd", "quadrupole_coupling_size_MHz": 1.25, "highest_NQR_line_MHz": 0.376}, "In": {"Vzz_1e21_V_per_m2": 0.29, "asymmetry": 0.0, "Vzz_axis": "along c (towards a neighbouring Pd)", "isotope": "115In", "quadrupole_coupling_size_MHz": 5.33, "highest_NQR_line_MHz": 0.888}}}, "ground_state": {"method": "r²SCAN", "program": "our DFT code", "energy_above_hull_meV_per_atom": 0, "magnetic_order": "none"}, "notes_on_the_results": {"notes": ["At In, a coarser mesh of k-points changes the gradient by 9%.", "By Löwdin's projections, In's p orbital along the axis of Vzz holds 0.81 electrons, and the two across it 0.81 each on average. These counts move charge from anions to cations, so they compare only between sites with like neighbours, and to about 0.03 electron. In our tests an imbalance of under 0.2 electron followed the gradient poorly.", "The gradient at Pd1 and Pd2 is what is left of large parts that cancel. In our repeats of gradients over 0.3 × 10²¹ V/m² that passed our other checks, our DFT code's and VASP's sizes differed by over a quarter at 3 of 36 sites of Pd and 12 of 55 of Pt.", "At Mg, Pd1 and Pd2, a coarser mesh of k-points may change the gradient by up to a quarter, or by 0.04 × 10²¹ V/m² where it is small.", "At Mg the asymmetry comes out as 0.00, and 25Mg's coupling and highest NQR line as 0.172 and 0.052 MHz. Only Vzz is given as a value, and it shows only that the gradient is near zero, since in a metal so small a one may be mostly the k-mesh's noise.", "The remaining notes are on the crystal's structure and ground state.", "Learned potentials relaxed some other structures of this formula and put them higher, and DFT didn't calculate them, so one may still be lower."]}, "run_times": {"this_property": ["Our DFT code, r²SCAN single point with electric field gradients (6 atoms, 3,888 k-points): 14 s on 16 vCPUs (AMD EPYC).", "Our DFT code, r²SCAN single point with electric field gradients (6 atoms, 2,304 k-points): 23 s on 4 vCPUs (AMD EPYC).", "Our DFT code, r²SCAN single point (6 atoms, 972 k-points): 18 s on 4 vCPUs (AMD EPYC).", "Together these used 6.5 vCPU-minutes."]}}